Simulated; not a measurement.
{"formula": "CaMnPtGe2", "space_group": "I-4m2", "property": "plasma frequency and Fermi velocity", "method": {"name": "r²SCAN", "program": "The DFT code and BoltzTraP2 26.3.1", "known_error": "In our tests on 28 metals, its plasma frequencies missed the measured ones by 13% in the median and were mostly too high, most of all in the magnets Fe and FeSn, at 1.7 and 2.6 times the measured."}, "notes": ["BoltzTraP2 interpolated the bands from 314 irreducible k-points. The sums over the Fermi surface are at 300 K, without spin–orbit coupling, averaged over magnetic domains. The plasma frequency is Drude's, unscreened. All electrons are taken to have one mean free path λ, which isn't calculated. Correlations that make electrons heavier are left out.", "These are the figures of the magnetic order that is given, and can change much with that order.", "The remaining notes are on the crystal's structure and ground state.", "r²SCAN can give a metal moments that are too large, or that the real one lacks, and can choose the wrong order."], "caution": "The crystal's structure or ground state is in some doubt; see the notes after the results.", "values": {"plasma_frequency_eV": 2.58, "rms_fermi_velocity_1e5_m_per_s": 3.92, "resistivity_times_mean_free_path_1e-16_ohm_m2": 31.3, "lowest_plasma_frequency_eV": 2.15, "highest_plasma_frequency_eV": 2.77, "resistivity_times_mean_free_path_along_best_axis_1e-16_ohm_m2": 27.4, "resistivity_times_mean_free_path_along_worst_axis_1e-16_ohm_m2": 43.5}, "structure": {"cell": {"a": 4.117, "c": 10.857}, "sites": [["Ca", "2a", 0, 0, 0], ["Mn", "2c", 0, 0.5, 0.25], ["Pt", "2d", 0, 0.5, 0.75], ["Ge", "4e", 0, 0, 0.3855]], "relaxed_in": "r²SCAN", "starting_structure": "a calculated one from the Alexandria database"}, "ground_state": {"method": "r²SCAN", "program": "dft", "energy_above_hull_meV_per_atom": 0, "magnetic_order": "antiferromagnetic"}, "notes_on_the_results": {"notes": ["The plasma frequency is 2.77 eV in the ab plane and 2.15 along c, with a root mean square of 2.58. On their own k-mesh, these sums have 0.31 states per eV and atom at the Fermi level.", "The resistivity times λ is 27.4 × 10⁻¹⁶ Ω m² in the ab plane and 43.5 along c, with a harmonic mean of 31.3.", "The remaining notes are on the crystal's structure and ground state.", "In its magnetic order, a distortion strains the crystal by up to 0.4%, which is averaged out in the structure that is given."]}, "run_times": {"this_property": ["r²SCAN single point with band energies, 3 runs (10 atoms, 525 k-points, spin-polarised): from 38 s (bands at 128 k-points) to 80 s (bands at 320 k-points) on 16 vCPUs (AMD EPYC), summing to 3.2 min.", "BoltzTraP2, band interpolation and Boltzmann transport, 2 runs (10 atoms, 10 bands): 4 s (128 irreducible k-points) and 4 s (314 irreducible k-points) on 4 vCPUs (AMD EPYC).", "Together these used 51 vCPU-minutes."]}}